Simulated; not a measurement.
{"formula": "YSc2Fe9", "space_group": "R-3m", "property": "orbital make-up of the electronic states", "method": {"name": "r²SCAN, with Löwdin's projections of the states", "program": "our DFT code", "known_error": "In our tests on 61 crystals, our DFT code and VASP agreed within 0.05 eV on a centre and 1 point on a share nine times in ten, but another choice of orbitals often changes a share by 10 to 60% of itself, and typically moves a centre by 0.1 eV, or by 0.3 for an early metal's d and 0.7 for a metal's p."}, "notes": ["Our DFT code projects the states on free atoms' orbitals, made orthogonal by Löwdin's method, and our own script averages over energy, so counts and shares are approximate.", "A shell's centre is the mean energy of the middle 80% of its filled states, over all its element's atoms, and its marks are the means around their 10% and 90% points. Its count includes its share of the bonds, so a formally empty shell has one too.", "Energies are from the Fermi level, and states are counted down to −12 eV, or −17 for Y 4d and Sc 3d. A shell may have gaps between its marks, so its centre is a mean and needn't be a level. Weight in a distant band can pull a mark far out, and the centre too.", "Densities of states are of both spins, and are converged to about 5%, except beside narrow peaks and in dips. Those at the Fermi level are averaged over about 0.1 eV, so beside a steep edge they take in its tail.", "The rest of the states lies in shells that aren't named, such as most elements' outer s, or in no orbital, as between the atoms. Most metals' empty p shells aren't projected on, so their neighbours' counts and shares take in part of that weight.", "The d shells of Y and Sc are wide enough to take in part of the neighbours' states, so their weight in the filled states and at the Fermi level can be too high.", "The remaining notes are on the crystal's structure and ground state.", "r²SCAN puts the magnetic metals Cr, Fe and Co too low in energy beside many of their compounds, so one that has been made can seem unstable, most of all where that element is among its competing phases.", "r²SCAN can give a metal moments that are too large, or that the real one lacks, and can choose the wrong order."], "structure": {"cell": {"a": 5.051, "c": 23.95}, "sites": [["Y", "3a", 0, 0, 0], ["Sc", "6c", 0, 0, 0.1439], ["Fe", "3b", 0, 0, 0.5], ["Fe", "6c", 0, 0, 0.3329], ["Fe", "18h", 0.1666, 0.8334, 0.2501]], "relaxed_in": "r²SCAN", "starting_structure": "a calculated one from the Alexandria database"}, "values": {"filled_shells": {"Y 4d": {"electrons_per_atom": 2.4, "centre_eV": -2.22, "lower_mark_eV": -4.5, "upper_mark_eV": -0.4}, "Sc 3d": {"electrons_per_atom": 2.0, "centre_eV": -1.42, "lower_mark_eV": -3.6, "upper_mark_eV": -0.2}, "Fe 3d": {"electrons_per_atom": 6.8, "centre_eV": -2.18, "lower_mark_eV": -3.9, "upper_mark_eV": -0.6}}, "states_at_the_fermi_level_per_eV_per_atom": 0.61, "mean_states_per_eV_per_atom_in_ranges_from_the_fermi_level": {"−1.5 to 0 eV": 1.44, "−0.3 to 0 eV": 0.95, "0 to 0.3 eV": 0.51, "0 to 1.5 eV": 0.62}, "shares_at_the_fermi_level_percent": {"Fe 3d": 63, "Sc 3d": 10, "Y 4d": 5, "the rest": 22}, "states_at_the_fermi_level_per_eV_per_atom_of_its_element": {"Y 4d": 0.36, "Sc 3d": 0.36, "Fe 3d": 0.52}}, "ground_state": {"method": "r²SCAN", "program": "our DFT code", "energy_above_hull_meV_per_atom": 11, "magnetic_order": "ferrimagnetic"}, "notes_on_the_results": {"notes": ["Within 1.5 eV of the Fermi level the density of states, per eV and atom and averaged over about 0.1 eV, is highest (2.09) at −0.65 eV. Within 1.5 eV of the Fermi level it is lowest (0.39) at +0.55 eV."]}, "run_times": {"this_property": ["Our DFT code, r²SCAN single point with density of states (12 atoms, 8×8×8 k-mesh, 15×15×15 k-mesh for the density of states, spin-polarised): 89 s on 16 vCPUs (AMD EPYC)."]}}